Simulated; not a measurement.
{"formula": "RbCl", "space_group": "Fm-3m", "property": "the gap and the moments in HISS, a hybrid with two range separations", "method": {"name": "a middle-range hybrid, starting from the crystal as relaxed in r²SCAN+rVV10", "program": "dft", "run_in": "HISS", "in_general": "HISS has exact exchange only at middle range (Lucero et al., 2012). Spin–orbit coupling and zero-point motion are left out. Allowing for those, in our tests it usually beat HSE06 in main-group semiconductors above 1.5 eV (tetrahedral ones mostly within 0.3), copper and silver halides, and wide-gap ionic crystals, though there it stays too narrow. Narrower gaps were too wide, and transition-metal oxides' by up to 3 eV. The DFT code gives the levels and the moments, and our own scripts find the band edges among them.", "caveats": ["The authors of HISS fitted its three parameters partly to the band gaps of a small set of solids, and this crystal may have been among them."]}, "notes": ["The DFT code calculated the crystal as relaxed in r²SCAN+rVV10, with no atom moved, in HISS, which has exact exchange only at middle range, on PBE: at most 36%, where two electrons are 0.8 Å apart, and none where they meet or are far apart."], "structure": {"cell": {"a": 6.547}, "sites": [["Rb", "4a", 0, 0, 0], ["Cl", "4b", 0.5, 0.5, 0.5]], "relaxed_in": "r²SCAN+rVV10", "starting_structure": "a measured one from the Crystallography Open Database"}, "values": {"band_gap_by_HISS_in_eV": 7.02, "excess_of_the_least_direct_gap_over_the_band_gap_by_HISS_in_eV": 0}, "notes_on_the_results": {"notes": ["Band gap (HISS): 7.02 eV, direct, at Γ. r²SCAN+rVV10's own gap is 5.53 eV, and direct."]}, "run_times": {"this_calculation": ["HISS single point (2 atoms, 4×4×4 k-mesh): 9 s on 16 vCPUs (Intel Xeon)."]}}